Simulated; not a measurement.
{"formula": "Cu2InAlSe4", "space_group": "I-42m", "property": "point defect", "of": {"defect": "Cu vacancy"}, "method": {"name": "r²SCAN supercell at one k-point, searched from several starting structures in PBEsol, corrected for its size, and set against HSE06's band edges", "program": "VASP 6.6.1, with our DFT code for the band edges and the permittivity, and pydefect 0.10.1 for the correction"}, "notes": ["The remaining notes are on the crystal's structure and ground state.", "r²SCAN puts Cu's and Ag's filled d levels too high, so such a compound's gap is typically 0.6 to 1.1 eV too narrow, and can close."], "caution": "Some of these results are doubtful; see the notes after them.", "values": {"host_band_gap_eV": 1.18, "stable_charges": [0, -1], "transition_levels": [{"charges": "0/-1", "above_valence_band_eV": 0.08, "below_conduction_band_eV": 1.1, "kind": "shallow acceptor"}], "formation_energy_with_fermi_level_at_valence_band_top_eV": {"0": 0.48, "-1": 0.56}, "formation_energy_with_fermi_level_in_mid_gap_eV": -0.03, "growth_for_these_energies": {"favours_the_defect": "most", "chemical_potentials_from_elements_at_0_K_eV": {"Cu": -0.46}, "in_equilibrium_with": ["the phases into which the crystal would decompose, in its place", "elemental Se", "solid CuAlSe₂ from the Materials Project", "solid CuInSe₂ from the Materials Project", "solid InAlSe₃ from the Materials Project"]}, "opposite_growth": {"chemical_potentials_from_elements_at_0_K_eV": {"Cu": 0.0}, "in_equilibrium_with": ["the phases into which the crystal would decompose, in its place", "elemental Cu"], "adds_to_formation_energy_eV": 0.46}}, "structure": {"cell": {"a": 5.694, "c": 11.354}, "sites": [["Cu", "4d", 0, 0.5, 0.25], ["In", "2a", 0, 0, 0], ["Al", "2b", 0, 0, 0.5], ["Se", "8i", 0.2341, 0.2341, 0.3673]], "relaxed_in": "r²SCAN", "starting_structure": "a calculated one from the Alexandria database"}, "ground_state": {"method": "r²SCAN", "program": "our DFT code", "energy_above_hull_meV_per_atom": 5, "magnetic_order": "none"}, "notes_on_the_results": {"notes": ["Charges from +1 to −1 were calculated, in a supercell of 48 atoms whose images lie 10.6 Å apart. There, at one mean-value k-point, away from Γ, VASP relaxed six defect structures with PBEsol, and then, with r²SCAN, the best at each charge that the defect held. A relaxation stops, often at its first step in the second functional, once it is predicted to gain under 4 meV more in the first or 8 meV in the second, and that gain is counted. One that runs out of steps may have up to 50 meV left. The size correction (after Kumagai and Oba) uses a static permittivity of 9.9 to 10.8 by axis, from our DFT code's perturbation theory with r²SCAN. That functional gives this crystal a direct gap of only 0.43 eV, so the permittivity is a rough one, from a coarse k-mesh that avoids the points of high symmetry.", "Aligned by the mean electrostatic potential, HSE06's valence-band top lies 0.65 eV below r²SCAN's, and its conduction-band bottom 0.10 eV above r²SCAN's, whose gap is 0.44 eV with the supercell's settings. Unless it is said below, a deep level stays put while those edges move, so its depth changes by that edge's shift.", "The level (0/−1) is shallow: no deeper state of its hole was found by a search that began in PBEsol, and a hydrogen-like model with a calculated band mass of 0.65 free-electron masses binds it by roughly 0.08 eV.", "At a charge of −1, its 4 nearest Se (at first 2.42 Å away) move about 0.1 Å inwards.", "These energies put the crystal 5 meV per atom above its competing phases of other formulas, which is within the functional's error, so it is taken as level with them, which narrows the chemical potentials' range or fixes them.", "With the Fermi level less than 0.62 eV below the conduction-band bottom its energy is below zero, so it would form until it had pushed the Fermi level back.", "Another form of this crystal is 1 meV per atom lower, so this one may be unstable to a distortion that this supercell can't hold."], "on_the_method": {"known_error": "This sort of defect wasn't checked systematically, but donors' levels deeper than 0.1 eV were 0.4 eV from measured ones on average, and anion vacancies' 0.6 eV; formation energies were 0.5 eV off for Schottky and Frenkel pairs, nearly all in halides, and a like calculation of neutral oxygen vacancies was 0.8 eV off."}}, "run_times": {"this_property": ["Our DFT code, r²SCAN single point (8 atoms, 75 k-points): 9 s on 4 vCPUs (Intel Xeon).", "Our DFT code, HSE06 single point with band energies (8 atoms, 75 k-points, bands at 1 k-point): 45 s on 16 vCPUs (Intel Xeon).", "Our DFT code, r²SCAN single point with band energies (8 atoms, 5×5×5 k-mesh, bands at 4 k-points): 9 s on 4 vCPUs (Intel Xeon).", "Our DFT code, r²SCAN DFPT permittivity and Born charges with their ground state (8 atoms, 75 k-points): 17 min on 4 vCPUs (Intel Xeon).", "Our DFT code, r²SCAN DFPT Γ-point phonons with their ground state (8 atoms, 75 k-points): 16 min on 16 vCPUs (Intel Xeon).", "pydefect, finite-size charge corrections, 5 runs: 2 to 3 s each on 4 vCPUs (Intel Xeon), summing to 13 s.", "Its runs, timed or not, include those on the perfect crystal, and any on an element, but not those behind its hull of competing phases."]}}